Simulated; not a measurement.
{"formula": "C36H26S4", "space_group": "P-1", "property": "effective masses", "method": {"name": "r²SCAN+rVV10 without spin–orbit coupling or phonons, as the bare bands' conductivity masses, averaged over each edge's carriers at 300 K", "program": "The DFT code and BoltzTraP2 26.3.1"}, "notes": ["A carrier's mass is the harmonic mean over directions.", "The distance to the next band is the least at one k-point, among the states within 0.1 eV of the edge.", "Values are capped at 50 mₑ. A heavier mass is only rough, and the interpolation's noise can make it far too light.", "Coordinates of k are in the reciprocal axes of the conventional cell."], "caution": "Some of these results are doubtful; see the notes after them.", "values": {"electron_mass_mₑ": 1.8, "electron_masses_by_direction_mₑ": {"at 7° from b": 0.75, "at 11° from the normal to the bc plane": 2.9, "normal to the ab plane": "over 50"}, "electron_density_of_states_mass_mₑ": 3.0, "effective_density_of_conduction_states_at_300_K_per_cm3": 1.3e+20, "conduction_bottom_at": "zone-boundary point k = (0, 0.5, 0)", "distance_to_the_next_conduction_band_eV": 0.6, "hole_mass_mₑ": 4.0, "hole_masses_by_direction_mₑ": {"at 6° from a": 1.6, "at 6° from c": 14, "at 6° from the normal to the ac plane": 21}, "hole_density_of_states_mass_mₑ": 4.4, "effective_density_of_valence_states_at_300_K_per_cm3": 2.3e+20, "valence_top_at": "zone-boundary point k = (0, 0.5, −0.5)", "distance_to_the_next_valence_band_eV": 0.3}, "structure": {"cell": {"a": 7.269, "b": 8.911, "c": 11.006, "alpha": 101.33, "beta": 95.06, "gamma": 108.63}, "sites": [["C", "2i", -0.0008, 0.2386, 0.0149], ["C", "2i", 0.0699, 0.4733, 0.713], ["C", "2i", 0.0859, 0.619, 0.385], ["C", "2i", 0.0935, 0.1583, 0.2131], ["C", "2i", 0.1301, 0.1836, 0.0952], ["C", "2i", 0.2227, 0.1166, 0.2899], ["C", "2i", 0.2328, 0.5592, 0.4249], ["C", "2i", 0.2403, 0.4586, 0.7681], ["C", "2i", 0.2961, 0.1582, 0.0535], ["C", "2i", 0.33, 0.3398, 0.7535], ["C", "2i", 0.3409, 0.8113, 0.5704], ["C", "2i", 0.3688, 0.6615, 0.5262], ["C", "2i", 0.391, 0.0957, 0.2493], ["C", "2i", 0.4294, 0.7724, 0.1992], ["C", "2i", 0.4238, 0.1146, 0.129], ["C", "2i", 0.4373, 0.0921, 0.7107], ["C", "2i", 0.4579, 0.9392, 0.6712], ["C", "2i", 0.4875, 0.6383, 0.1765], ["H", "2i", 0.0188, 0.8224, 0.0839], ["H", "2i", 0.0385, 0.8296, 0.7536], ["H", "2i", 0.0618, 0.3701, 0.0224], ["H", "2i", 0.0541, 0.5893, 0.7526], ["H", "2i", 0.1459, 0.7864, 0.9572], ["H", "2i", 0.1922, 0.1004, 0.382], ["H", "2i", 0.2316, 0.44, 0.3782], ["H", "2i", 0.2928, 0.7761, 0.1549], ["H", "2i", 0.3295, 0.5663, 0.8402], ["H", "2i", 0.3255, 0.1731, 0.9609], ["H", "2i", 0.4038, 0.5234, 0.1108], ["H", "2i", 0.4471, 0.9036, 0.9045], ["H", "2i", 0.4878, 0.6324, 0.57], ["S", "2i", 0.1314, 0.8125, 0.4796], ["S", "2i", 0.2388, 0.1445, 0.6553]], "relaxed_in": "r²SCAN+rVV10", "starting_structure": "a measured one from the Crystallography Open Database"}, "ground_state": {"method": "r²SCAN+rVV10", "program": "dft", "energy_above_hull_meV_per_atom": 181, "magnetic_order": "none"}, "notes_on_the_results": {"notes": ["The conduction band comes within 0.02 eV of its bottom at the zone-boundary point k = (0, 0.5, −0.5) too.", "Electrons, whose edge lies at the zone-boundary point k = (0, 0.5, 0): 0.75 mₑ at 7° from b, 2.88 at 11° from the normal to the bc plane and 170 normal to the ab plane, with a harmonic mean of 1.77. Their band comes within 0.02 eV of that edge at the zone-boundary point k = (0, 0.5, −0.5), where the gap counts as direct. Their density-of-states mass, with all bands and valleys, is 3.00 mₑ. At the edge's own wavevector, the next band lies 0.73 eV higher. Among the states within 0.1 eV of the edge, that vertical distance falls to about 0.60 eV.", "The remaining notes are on the crystal's structure and ground state.", "In our tests on crystals of molecules, so narrow a gap in r²SCAN+rVV10 was typically 25 to 40% narrower than HSE06's, which may itself be too narrow."], "on_the_method": {"known_error": "We have no test on crystals of molecules or on bands as narrow as its holes', whose masses depend strongly on the functional, and whose real carriers often hop as small polarons."}}, "run_times": {"this_property": ["r²SCAN+rVV10 single point with band energies, 5 runs (66 atoms, 18 k-points): from 14 s (bands at 50 k-points) to 1.7 min (bands at 320 k-points) on 16 vCPUs, summing to 6.3 min.", "BoltzTraP2, band interpolation and Boltzmann transport (66 atoms, 3 bands, 574 irreducible k-points): 4 s on 4 vCPUs (AMD EPYC).", "Together these used 1.7 vCPU-hours."]}}